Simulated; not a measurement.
{"material": "TaN on SiGe(110)", "family": "metallic compounds on silicon and germanium", "design": {"semiconductor": "SiGe", "face": "(110)", "contact": "TaN"}, "name": "TaN on SiGe(110)", "semiconductor": "SiGe", "semiconductor_face": "(110)", "contact": "TaN", "contact_structure": "rock salt", "contact_space_group": "Fm-3m", "spin": "none, so any magnetic order is left out", "terminating_element": null, "segregated_element": null, "method": "Periodic cells of alternating semiconductor and contact, each with two interfaces and its own orientation of the contact, which takes the strain. The learned potential PET-MAD chose each cell's endings and arrangement. Our DFT code then relaxed all but the semiconductor's middle in r²SCAN (PAW, 480 eV). A barrier joins r²SCAN's Fermi level to the bulk's HSE06 band edges through the electrostatic potential in that middle, with spin–orbit coupling in the valence edge. It and the interface energy are means of the cell's two interfaces. The interface energy is against the bulk semiconductor and a bulk supercell of the strained contact that is free to distort, at the chemical potentials given, which are in the middle of any range that is left free, and against the pure element for any added atoms. That supercell has the area in which the cell was searched, and is at least 8 Å thick. The interface energy with no reservoir has each cell at the potentials that favour it least, of those that the two crystals allow. A relaxation has settled once its forces are under 0.12 eV/Å and the next step promises under 0.03 eV, or once they are under 0.35 eV/Å and two steps have gained under 0.03 eV.", "check_against_measurements": {"summary": "This method failed its comparison with measurements on such contacts. Against published barriers of 12 compound contacts on Si and Ge, half of them sputtered nitrides and most with one reading, it was 0.30 eV off (root mean square). The difference between two contacts was 0.36 eV off, which is worse than the 0.26 eV of predicting none, and had the right sign in only 7 of 18 pairs that differ by 0.2 eV or more. Three of the nitrides, including the worst miss, had an amorphous layer at the interface, which the calculation lacks, but it fails without them too. SiGe and interface energies are unchecked. So these values are this method's, and aren't known to be a real contact's.", "properties": {}}, "notes": ["every interface is clean and at 0 K; the search lets the outer 3 to 4 Å of each crystal mix, which for a reactive metal can take up most or all of the contact, as that may be only 11 Å thick", "the search is short and can miss the lowest arrangement, and the barriers have no image lowering or band bending", "the k-mesh is shifted to leave out the zone's centre, so states at a band's very edge aren't sampled; a negative barrier means that the Fermi level lies in the band, and its size is rough", "VASP supplied the band edges' small steps from the k-mesh to the true extrema, and the spin–orbit shift", "SiGe is an ordered crystal, which stands for the alloy with equal parts"], "caution": "Some of these results are doubtful; see the notes after them.", "electron_barrier_eV": 0.69, "hole_barrier_eV": 0.34, "hse06_band_gap_eV": 1.03, "interface_energy_J_per_m2": 0.87, "interface_energy_with_no_reservoir_J_per_m2": 1.63, "values_are": "means over the cells", "cells_without_a_result": 0, "barrier_standard_error_eV": 0.18, "barrier_standard_error_is": "from these cells' scatter", "chemical_potentials_against_the_elements_eV": {"Si": 0.01, "Ge": 0.01, "Ta": -0.96, "N": -0.96}, "cells": [{"contact_face": "(111)", "contact_strains_percent": [3.0, 0.9], "area_angstrom2": 87.0, "formula": "Ge50N61Si52Ta50", "electron_barrier_eV": 0.39, "hole_barrier_eV": 0.64, "interface_energy_J_per_m2": 0.64, "rough_electron_barriers_at_the_semiconductors_upper_and_lower_faces_from_the_field_in_its_middle_eV": [0.31, 0.47], "k_mesh": [6, 2, 1], "largest_force_eV_per_angstrom": 0.135, "relaxation_settled": false, "thickest_mixed_layer_angstrom": 1.0, "contact_atoms": 111, "contact_atoms_over_3.6_angstrom_from_the_semiconductors": 70, "structure_from_the_learned_potential": {"lattice_angstrom": [[0.0, 5.545, 0.0], [-15.682, 0.0, 0.0], [-5.141, -0.04, 38.899]], "species": ["N", "N", "N", "N", "N", "N", "N", "N", "N", "N", "Ta", "Ta", "Ta", "Ta", "Ta", "Ta", "Ta", "Ta", "Ta", "Ta", "N", "N", "N", "N", "N", "N", "N", "N", "N", "N", "Si", "Si", "Si", "Si", "Ge", "Ge", "Ge", "Ge", "Si", "Ge", "Ge", "Ge", "Ge", "Si", "Si", "Si", "Si", "Si", "Ge", "Si", "Si", "Ge", "Ge", "Ge", "Si", "Si", "Si", "Si", "Ge", "Ge", "Ge", "Ge", "Si", "Si", "Si", "Si", "Ge", "Ge", "Ge", "Ge", "Si", "Si", "Si", "Si", "Ge", "Ge", "Ge", "Ge", "Si", "Si", "Si", "Si", "Ge", "Ge", "Ge", "Ge", "Si", "Si", "Si", "Si", "Ge", "Ge", "Ge", "Ge", "Si", "Si", "Si", "Si", "Ge", "Ge", "Ge", "Ge", "Si", "Si", "Si", "Si", "Ge", "Ge", "Ge", "Ge", "Si", "Ge", "Ge", "Si", "Ge", "Ge", "Si", "Si", "Ge", "Ge", "Si", "Si", "Si", "Si", "Ge", "Ge", "N", "Si", "Ge", "Ge", "Si", "Si", "Si", "Ta", "N", "N", "N", "N", "N", "N", "N", "N", "N", "N", "Ta", "Ta", "Ta", "Ta", "Ta", "Ta", "Ta", "Ta", "Ta", "N", "N", "N", "N", "N", "N", "N", "N", "N", "N", "Ta", "Ta", "Ta", "Ta", "Ta", "Ta", "Ta", "Ta", "Ta", "Ta", "N", "N", "N", "N", "N", "N", "N", "N", "N", "N", "Ta", "Ta", "Ta", "Ta", "Ta", "Ta", "Ta", "Ta", "Ta", "Ta", "N", "N", "N", "N", "N", "N", "N", "N", "N", "N", "Ta", "Ta", "Ta", "Ta", "Ta", "Ta", "Ta", "Ta", "Ta", "Ta"], "cartesian_positions_angstrom": [[-3.923, 0.265, -15.933], [-7.021, 0.371, -15.966], [-0.739, 0.323, -15.918], [-2.412, 3.278, -15.979], [-5.398, 3.251, -15.998], [-10.219, 0.57, -15.778], [-13.28, 0.57, -15.757], [-14.87, 3.057, -15.8], [-8.685, 3.09, -15.766], [-11.737, 3.073, -15.577], [-0.778, 4.091, -14.689], [-7.044, 4.128, -14.702], [-13.376, 4.154, -14.579], [-10.134, 4.173, -14.566], [-2.336, 1.295, -14.713], [-5.488, 1.31, -14.683], [-8.522, 1.212, -14.497], [-14.974, 1.208, -14.471], [-11.737, 1.206, -14.349], [-3.911, 4.122, -14.394], [-3.91, 2.198, -13.814], [-2.319, 5.064, -13.743], [-5.499, 5.08, -13.742], [-13.418, 2.208, -13.385], [-10.089, 2.21, -13.382], [-0.98, 2.259, -13.453], [-6.836, 2.279, -13.457], [-11.756, 4.999, -13.315], [-15.032, 4.986, -13.371], [-8.474, 4.994, -13.373], [-1.621, 2.778, -11.854], [-6.202, 2.793, -11.853], [-13.586, 2.766, -11.733], [-9.91, 2.768, -11.734], [-3.906, 3.813, -11.722], [-11.749, 4.228, -11.55], [-15.429, 4.242, -11.604], [-8.074, 4.255, -11.61], [-3.916, 5.519, -10.0], [-1.897, 1.331, -9.93], [-5.934, 1.334, -9.934], [-13.676, 1.426, -9.746], [-9.836, 1.43, -9.744], [-11.755, 5.604, -9.659], [-15.598, 5.596, -9.705], [-7.916, 5.599, -9.703], [-5.851, 2.748, -7.944], [-1.982, 2.748, -7.942], [-3.915, 4.195, -7.954], [-13.711, 2.797, -7.797], [-9.803, 2.799, -7.795], [-0.008, 4.133, -7.817], [-7.821, 4.135, -7.817], [-11.756, 4.17, -7.759], [-11.76, 0.028, -5.841], [-7.811, 0.004, -5.877], [-3.918, -0.021, -5.923], [-0.027, 0.002, -5.878], [-13.736, 1.378, -5.867], [-9.782, 1.378, -5.867], [-5.855, 1.405, -5.92], [-1.978, 1.404, -5.92], [-9.802, 2.772, -3.921], [-5.881, 2.772, -3.921], [-1.96, 2.772, -3.921], [-13.722, 2.772, -3.921], [-11.762, 4.158, -3.921], [-7.841, 4.158, -3.921], [-3.921, 4.158, -3.921], [0.0, 4.158, -3.921], [-7.841, 0.0, -1.96], [-3.921, 0.0, -1.96], [0.0, 0.0, -1.96], [-11.762, 0.0, -1.96], [-9.802, 1.386, -1.96], [-5.881, 1.386, -1.96], [-1.96, 1.386, -1.96], [-13.722, 1.386, -1.96], [-5.881, 2.772, 0.0], [-1.96, 2.772, 0.0], [-13.722, 2.772, 0.0], [-9.802, 2.772, 0.0], [-7.841, 4.158, 0.0], [-3.921, 4.158, 0.0], [0.0, 4.158, 0.0], [-11.762, 4.158, 0.0], [-3.921, 0.0, 1.96], [0.0, 0.0, 1.96], [-11.762, 0.0, 1.96], [-7.841, 0.0, 1.96], [-5.881, 1.386, 1.96], [-1.96, 1.386, 1.96], [-13.722, 1.386, 1.96], [-9.802, 1.386, 1.96], [-1.96, 2.772, 3.921], [-13.722, 2.772, 3.921], [-9.802, 2.772, 3.921], [-5.881, 2.772, 3.921], [-3.921, 4.158, 3.921], [0.0, 4.158, 3.921], [-11.762, 4.158, 3.921], [-7.841, 4.158, 3.921], [-0.025, -0.024, 5.913], [-11.746, -0.022, 5.908], [-7.87, 0.014, 5.871], [-3.898, 0.011, 5.873], [-1.964, 1.402, 5.911], [-13.726, 1.37, 5.884], [-9.804, 1.401, 5.908], [-5.881, 1.358, 5.824], [-5.886, 2.892, 7.628], [-11.686, 4.099, 7.87], [-0.086, 4.098, 7.879], [-13.73, 2.783, 7.835], [-3.922, 4.205, 7.849], [-7.846, 4.211, 7.848], [-2.05, 2.697, 7.958], [-9.72, 2.705, 7.946], [-5.884, 1.504, 9.488], [-13.732, 1.169, 9.593], [-11.657, 5.547, 9.784], [-0.121, 5.535, 9.802], [-7.646, 5.492, 9.891], [-4.128, 5.487, 9.892], [-9.618, 1.379, 10.016], [-2.155, 1.368, 10.033], [-5.881, 2.654, 10.996], [-5.888, 4.391, 11.195], [-15.523, 3.919, 11.525], [-11.941, 3.936, 11.505], [-13.728, 2.377, 11.562], [-9.939, 2.804, 12.02], [-1.834, 2.774, 12.05], [-5.87, 2.273, 12.895], [-5.893, 4.314, 13.007], [-13.727, 1.623, 13.142], [-9.114, 4.026, 13.15], [-2.657, 3.983, 13.184], [-1.262, 1.554, 13.237], [-10.514, 1.592, 13.203], [-4.276, 1.267, 13.292], [-7.482, 1.302, 13.291], [-15.302, 4.348, 13.375], [-12.164, 4.379, 13.345], [-10.569, 5.362, 14.252], [-1.222, 5.33, 14.264], [-4.201, 5.038, 14.252], [-13.734, 5.398, 14.282], [-7.596, 5.062, 14.216], [-15.295, 2.377, 14.494], [-12.152, 2.407, 14.47], [-8.942, 2.308, 14.528], [-2.842, 2.267, 14.553], [-13.69, 3.477, 15.543], [-12.125, 0.441, 15.668], [-1.197, 3.354, 15.657], [-10.611, 3.436, 15.603], [-5.883, 0.339, 15.682], [-15.368, 0.417, 15.686], [-7.355, 3.323, 15.562], [-4.471, 3.248, 15.539], [-2.816, 0.313, 15.671], [-8.962, 0.358, 15.645], [-5.871, 4.077, 16.862], [-4.316, 1.448, 16.778], [-8.996, 4.047, 16.862], [-7.458, 1.484, 16.751], [-12.197, 4.129, 16.964], [-10.52, 1.465, 16.695], [-15.223, 4.078, 16.884], [-13.735, 1.531, 16.706], [-2.853, 4.021, 16.862], [-1.285, 1.402, 16.762], [-4.262, 5.175, 18.11], [-2.745, 2.319, 18.184], [-7.528, 5.2, 18.019], [-5.882, 2.07, 18.131], [-10.524, 5.21, 17.987], [-9.056, 2.231, 18.194], [-13.819, 5.266, 18.086], [-12.125, 2.124, 18.105], [-1.188, 4.943, 18.118], [-15.361, 2.281, 18.075], [-7.368, 3.28, 19.206], [-5.942, 0.232, 19.356], [-10.684, 3.332, 19.268], [-9.052, 0.397, 19.435], [-13.701, 3.267, 19.191], [-12.118, 0.289, 19.347], [-1.167, 3.095, 19.51], [-15.423, 0.584, 19.357], [-4.422, 3.246, 19.214], [-2.649, 0.528, 19.318], [-5.804, 3.994, 20.694], [-4.296, 1.309, 20.602], [-8.99, 3.946, 20.524], [-7.381, 1.45, 20.446], [-12.318, 4.038, 20.664], [-10.72, 1.484, 20.518], [-15.284, 4.23, 20.526], [-13.775, 1.326, 20.595], [-2.789, 4.178, 20.508], [-1.234, 1.196, 20.799], [-9.011, 2.102, 21.762], [-7.482, 5.076, 21.69], [-12.244, 2.246, 21.932], [-10.577, 5.033, 21.644], [-15.415, 2.373, 21.856], [-13.847, 4.958, 22.015], [-2.687, 2.374, 21.89], [-1.214, 4.9, 22.037], [-5.929, 2.154, 21.917], [-4.214, 4.941, 22.008]]}, "structure_relaxed_in_r2scan": {"lattice_angstrom": [[0.0, 5.545, 0.0], [-15.682, 0.0, 0.0], [-5.067, -0.06, 38.789]], "species": ["N", "N", "N", "N", "N", "N", "N", "N", "N", "N", "Ta", "Ta", "Ta", "Ta", "Ta", "Ta", "Ta", "Ta", "Ta", "Ta", "N", "N", "N", "N", "N", "N", "N", "N", "N", "N", "Si", "Si", "Si", "Si", "Ge", "Ge", "Ge", "Ge", "Si", "Ge", "Ge", "Ge", "Ge", "Si", "Si", "Si", "Si", "Si", "Ge", "Si", "Si", "Ge", "Ge", "Ge", "Si", "Si", "Si", "Si", "Ge", "Ge", "Ge", "Ge", "Si", "Si", "Si", "Si", "Ge", "Ge", "Ge", "Ge", "Si", "Si", "Si", "Si", "Ge", "Ge", "Ge", "Ge", "Si", "Si", "Si", "Si", "Ge", "Ge", "Ge", "Ge", "Si", "Si", "Si", "Si", "Ge", "Ge", "Ge", "Ge", "Si", "Si", "Si", "Si", "Ge", "Ge", "Ge", "Ge", "Si", "Si", "Si", "Si", "Ge", "Ge", "Ge", "Ge", "Si", "Ge", "Ge", "Si", "Ge", "Ge", "Si", "Si", "Ge", "Ge", "Si", "Si", "Si", "Si", "Ge", "Ge", "N", "Si", "Ge", "Ge", "Si", "Si", "Si", "Ta", "N", "N", "N", "N", "N", "N", "N", "N", "N", "N", "Ta", "Ta", "Ta", "Ta", "Ta", "Ta", "Ta", "Ta", "Ta", "N", "N", "N", "N", "N", "N", "N", "N", "N", "N", "Ta", "Ta", "Ta", "Ta", "Ta", "Ta", "Ta", "Ta", "Ta", "Ta", "N", "N", "N", "N", "N", "N", "N", "N", "N", "N", "Ta", "Ta", "Ta", "Ta", "Ta", "Ta", "Ta", "Ta", "Ta", "Ta", "N", "N", "N", "N", "N", "N", "N", "N", "N", "N", "Ta", "Ta", "Ta", "Ta", "Ta", "Ta", "Ta", "Ta", "Ta", "Ta"], "cartesian_positions_angstrom": [[-3.964, 0.189, -15.824], [-7.028, 0.553, -15.854], [-0.788, 0.409, -15.754], [-2.345, 3.233, -15.908], [-5.313, 3.122, -15.861], [-10.254, 0.602, -15.738], [-13.296, 0.578, -15.642], [-14.942, 2.951, -15.786], [-8.749, 3.043, -15.77], [-11.736, 3.065, -15.6], [-0.788, 4.07, -14.678], [-6.999, 4.077, -14.748], [-13.418, 4.11, -14.586], [-10.1, 4.19, -14.53], [-2.414, 1.164, -14.583], [-5.494, 1.228, -14.516], [-8.654, 1.132, -14.399], [-14.911, 1.147, -14.384], [-11.664, 1.166, -14.26], [-3.954, 4.076, -14.298], [-3.911, 2.139, -13.69], [-2.32, 4.984, -13.62], [-5.515, 5.048, -13.601], [-13.396, 2.175, -13.328], [-10.115, 2.209, -13.283], [-0.98, 2.222, -13.435], [-6.869, 2.246, -13.414], [-11.77, 4.98, -13.282], [-15.045, 4.96, -13.324], [-8.475, 4.966, -13.327], [-1.622, 2.762, -11.833], [-6.22, 2.786, -11.812], [-13.591, 2.762, -11.677], [-9.916, 2.799, -11.636], [-3.912, 3.731, -11.669], [-11.772, 4.221, -11.504], [-15.447, 4.207, -11.566], [-8.06, 4.242, -11.575], [-3.92, 5.481, -9.965], [-1.905, 1.32, -9.918], [-5.931, 1.331, -9.909], [-13.689, 1.424, -9.709], [-9.838, 1.426, -9.698], [-11.765, 5.615, -9.624], [-15.607, 5.587, -9.676], [-7.912, 5.602, -9.673], [-5.857, 2.758, -7.934], [-1.982, 2.752, -7.94], [-3.919, 4.189, -7.921], [-13.716, 2.807, -7.779], [-9.809, 2.809, -7.771], [-0.011, 4.126, -7.803], [-7.831, 4.13, -7.807], [-11.763, 4.166, -7.743], [-11.763, 0.028, -5.833], [-7.813, 0.003, -5.874], [-3.92, -0.017, -5.909], [-0.027, 0.003, -5.873], [-13.737, 1.376, -5.864], [-9.787, 1.375, -5.86], [-5.86, 1.404, -5.92], [-1.981, 1.404, -5.92], [-9.802, 2.772, -3.921], [-5.881, 2.772, -3.921], [-1.96, 2.772, -3.921], [-13.722, 2.772, -3.921], [-11.762, 4.158, -3.921], [-7.841, 4.158, -3.921], [-3.921, 4.158, -3.921], [0.0, 4.158, -3.921], [-7.841, 0.0, -1.96], [-3.921, 0.0, -1.96], [0.0, 0.0, -1.96], [-11.762, 0.0, -1.96], [-9.802, 1.386, -1.96], [-5.881, 1.386, -1.96], [-1.96, 1.386, -1.96], [-13.722, 1.386, -1.96], [-5.881, 2.772, 0.0], [-1.96, 2.772, 0.0], [-13.722, 2.772, 0.0], [-9.802, 2.772, 0.0], [-7.841, 4.158, 0.0], [-3.921, 4.158, 0.0], [0.0, 4.158, 0.0], [-11.762, 4.158, 0.0], [-3.921, 0.0, 1.96], [0.0, 0.0, 1.96], [-11.762, 0.0, 1.96], [-7.841, 0.0, 1.96], [-5.881, 1.386, 1.96], [-1.96, 1.386, 1.96], [-13.722, 1.386, 1.96], [-9.802, 1.386, 1.96], [-1.96, 2.772, 3.921], [-13.722, 2.772, 3.921], [-9.802, 2.772, 3.921], [-5.881, 2.772, 3.921], [-3.921, 4.158, 3.921], [0.0, 4.158, 3.921], [-11.762, 4.158, 3.921], [-7.841, 4.158, 3.921], [-0.024, -0.02, 5.906], [-11.739, -0.019, 5.903], [-7.865, 0.017, 5.863], [-3.896, 0.017, 5.862], [-1.964, 1.402, 5.901], [-13.724, 1.373, 5.889], [-9.798, 1.401, 5.897], [-5.881, 1.36, 5.823], [-5.882, 2.901, 7.624], [-11.677, 4.101, 7.859], [-0.087, 4.106, 7.868], [-13.725, 2.801, 7.829], [-3.919, 4.213, 7.831], [-7.842, 4.216, 7.835], [-2.048, 2.701, 7.936], [-9.712, 2.701, 7.926], [-5.886, 1.539, 9.493], [-13.725, 1.19, 9.574], [-11.674, 5.553, 9.769], [-0.089, 5.546, 9.79], [-7.619, 5.505, 9.872], [-4.138, 5.513, 9.859], [-9.613, 1.376, 10.007], [-2.15, 1.379, 10.024], [-5.884, 2.636, 11.033], [-5.862, 4.371, 11.186], [-15.529, 3.901, 11.489], [-11.932, 3.933, 11.476], [-13.714, 2.392, 11.539], [-9.961, 2.805, 11.992], [-1.83, 2.798, 12.035], [-5.924, 2.291, 12.949], [-5.859, 4.352, 12.974], [-13.702, 1.604, 13.111], [-9.103, 4.006, 13.08], [-2.645, 3.991, 13.158], [-1.248, 1.56, 13.176], [-10.519, 1.59, 13.172], [-4.298, 1.304, 13.252], [-7.515, 1.256, 13.199], [-15.29, 4.302, 13.35], [-12.198, 4.371, 13.314], [-10.632, 5.366, 14.25], [-1.213, 5.347, 14.183], [-4.165, 5.102, 14.222], [-13.778, 5.399, 14.202], [-7.583, 5.007, 14.182], [-15.286, 2.319, 14.502], [-12.101, 2.39, 14.481], [-8.874, 2.313, 14.448], [-2.851, 2.216, 14.53], [-13.674, 3.455, 15.539], [-12.217, 0.384, 15.605], [-1.185, 3.297, 15.667], [-10.584, 3.43, 15.582], [-5.873, 0.322, 15.583], [-15.349, 0.313, 15.622], [-7.173, 3.205, 15.329], [-4.371, 3.3, 15.559], [-2.753, 0.206, 15.654], [-8.95, 0.376, 15.567], [-5.955, 4.064, 16.754], [-4.279, 1.411, 16.695], [-8.851, 4.027, 16.683], [-7.411, 1.505, 16.65], [-12.157, 4.142, 17.03], [-10.573, 1.427, 16.605], [-15.192, 4.016, 16.956], [-13.768, 1.472, 16.698], [-2.808, 3.974, 16.982], [-1.238, 1.336, 16.623], [-4.452, 5.115, 17.95], [-2.652, 2.01, 18.161], [-7.506, 5.226, 17.932], [-5.832, 2.077, 18.07], [-10.42, 5.133, 17.925], [-9.06, 2.263, 18.07], [-13.799, 5.246, 18.079], [-12.108, 2.142, 18.08], [-1.117, 4.98, 18.122], [-15.419, 2.088, 18.027], [-7.327, 3.301, 19.086], [-5.962, 0.215, 19.335], [-10.626, 3.323, 19.29], [-9.032, 0.311, 19.346], [-13.776, 3.177, 19.118], [-12.067, 0.244, 19.286], [-1.125, 3.07, 19.431], [-15.347, 0.534, 19.455], [-4.259, 3.187, 19.168], [-2.848, 0.121, 19.232], [-5.762, 3.913, 20.606], [-4.261, 1.24, 20.527], [-8.892, 3.918, 20.505], [-7.464, 1.435, 20.278], [-12.383, 4.085, 20.538], [-10.623, 1.395, 20.486], [-15.263, 4.217, 20.578], [-13.685, 1.316, 20.546], [-2.729, 4.074, 20.604], [-1.326, 1.091, 20.621], [-8.888, 2.034, 21.758], [-7.413, 5.061, 21.651], [-12.129, 2.422, 21.821], [-10.548, 4.945, 21.641], [-15.424, 2.3, 21.657], [-13.755, 4.998, 22.016], [-2.645, 2.31, 21.776], [-1.191, 4.935, 22.079], [-5.962, 1.991, 21.693], [-4.243, 4.925, 21.992]]}}, {"contact_face": "(111)", "contact_strains_percent": [3.0, -5.4], "area_angstrom2": 65.2, "formula": "Ge41N48Si43Ta40", "electron_barrier_eV": 0.67, "hole_barrier_eV": 0.37, "interface_energy_J_per_m2": 1.07, "rough_electron_barriers_at_the_semiconductors_upper_and_lower_faces_from_the_field_in_its_middle_eV": [0.59, 0.75], "k_mesh": [6, 2, 1], "largest_force_eV_per_angstrom": 0.135, "relaxation_settled": true, "thickest_mixed_layer_angstrom": 0.0, "contact_atoms": 88, "contact_atoms_over_3.6_angstrom_from_the_semiconductors": 57, "structure_from_the_learned_potential": {"lattice_angstrom": [[0.0, 5.545, 0.0], [-11.762, 0.0, 0.0], [2.686, -1.684, 41.422]], "species": ["N", "N", "N", "N", "N", "N", "N", "N", "Ta", "Ta", "Ta", "Ta", "Ta", "Ta", "Ta", "Ta", "N", "N", "N", "N", "N", "N", "N", "N", "Si", "Si", "Si", "Ge", "Ge", "Ge", "Ge", "Si", "Si", "Ge", "Ge", "Si", "Si", "Si", "Si", "Ge", "Ge", "Ge", "Si", "Si", "Si", "Ge", "Ge", "Ge", "Si", "Si", "Si", "Ge", "Ge", "Ge", "Si", "Si", "Si", "Ge", "Ge", "Ge", "Si", "Si", "Si", "Ge", "Ge", "Ge", "Si", "Si", "Si", "Ge", "Ge", "Ge", "Si", "Si", "Si", "Ge", "Ge", "Ge", "Si", "Si", "Si", "Ge", "Ge", "Ge", "Ge", "Ge", "Si", "Ge", "Si", "Si", "Si", "Ge", "Si", "Ge", "Si", "Ge", "Si", "Ge", "Ge", "Si", "Si", "Ge", "Ge", "Si", "Si", "Si", "Ge", "Si", "N", "N", "N", "N", "N", "N", "N", "N", "Ta", "Ta", "Ta", "Ta", "Ta", "Ta", "Ta", "Ta", "N", "N", "N", "N", "N", "N", "N", "N", "Ta", "Ta", "Ta", "Ta", "Ta", "Ta", "Ta", "Ta", "N", "N", "N", "N", "N", "N", "N", "N", "Ta", "Ta", "Ta", "Ta", "Ta", "Ta", "Ta", "Ta", "N", "N", "N", "N", "N", "N", "N", "N", "Ta", "Ta", "Ta", "Ta", "Ta", "Ta", "Ta", "Ta"], "cartesian_positions_angstrom": [[-1.942, 2.768, -15.962], [-3.471, 0.294, -15.926], [-0.444, 0.257, -15.986], [-4.958, 2.788, -15.76], [-10.707, 2.789, -15.762], [-9.303, 0.314, -15.78], [-6.348, 0.286, -15.83], [-7.822, 2.797, -15.723], [-0.464, 3.879, -14.793], [-3.436, 3.879, -14.788], [-6.342, 3.957, -14.579], [-9.318, 3.948, -14.572], [-1.943, 0.836, -14.53], [-7.818, 0.999, -14.344], [-4.797, 1.02, -14.335], [-10.869, 1.019, -14.345], [-1.946, 4.603, -13.529], [-3.258, 2.079, -13.496], [-0.64, 2.081, -13.492], [-6.289, 2.072, -13.295], [-9.375, 2.061, -13.302], [-10.886, 4.792, -13.356], [-4.773, 4.794, -13.354], [-7.828, 4.821, -13.269], [-1.951, 2.996, -12.376], [-6.008, 2.674, -11.663], [-9.648, 2.669, -11.67], [-11.587, 4.06, -11.624], [-4.069, 4.063, -11.62], [-7.829, 4.144, -11.468], [-1.952, 1.51, -10.159], [-0.022, 5.617, -9.824], [-3.886, 5.619, -9.819], [-5.887, 1.339, -9.709], [-9.782, 1.339, -9.711], [-7.836, 5.555, -9.61], [-1.954, 2.719, -8.004], [-5.839, 2.795, -7.812], [-9.836, 2.795, -7.814], [-0.042, 4.18, -7.884], [-3.865, 4.178, -7.883], [-7.836, 4.107, -7.74], [-0.028, -0.009, -5.893], [-7.84, 0.024, -5.852], [-3.888, -0.009, -5.894], [-1.956, 1.418, -5.937], [-9.827, 1.379, -5.873], [-5.849, 1.378, -5.873], [-9.802, 2.772, -3.921], [-5.881, 2.772, -3.921], [-1.96, 2.772, -3.921], [0.0, 4.158, -3.921], [-7.841, 4.158, -3.921], [-3.921, 4.158, -3.921], [-7.841, 0.0, -1.96], [-3.921, 0.0, -1.96], [0.0, 0.0, -1.96], [-9.802, 1.386, -1.96], [-5.881, 1.386, -1.96], [-1.96, 1.386, -1.96], [-5.881, 2.772, 0.0], [-1.96, 2.772, 0.0], [-9.802, 2.772, 0.0], [-7.841, 4.158, 0.0], [-3.921, 4.158, 0.0], [0.0, 4.158, 0.0], [-3.921, 0.0, 1.96], [0.0, 0.0, 1.96], [-7.841, 0.0, 1.96], [-5.881, 1.386, 1.96], [-1.96, 1.386, 1.96], [-9.802, 1.386, 1.96], [-1.96, 2.772, 3.921], [-9.802, 2.772, 3.921], [-5.881, 2.772, 3.921], [-3.921, 4.158, 3.921], [0.0, 4.158, 3.921], [-7.841, 4.158, 3.921], [-0.012, -0.001, 5.882], [-7.838, 0.004, 5.873], [-3.919, -0.01, 5.899], [-1.968, 1.389, 5.893], [-9.807, 1.38, 5.87], [-5.87, 1.384, 5.887], [-7.829, 4.143, 7.816], [-0.025, 4.157, 7.843], [-9.815, 2.782, 7.815], [-3.918, 4.168, 7.888], [-5.864, 2.763, 7.858], [-1.978, 2.758, 7.877], [-7.828, 5.561, 9.745], [-9.811, 1.348, 9.734], [-0.038, 5.548, 9.806], [-5.857, 1.383, 9.832], [-3.92, 5.509, 9.904], [-1.994, 1.407, 9.881], [-9.782, 2.791, 11.621], [-7.845, 4.142, 11.652], [-11.746, 4.089, 11.713], [-5.91, 2.792, 11.79], [-1.97, 2.776, 11.886], [-3.952, 4.167, 11.928], [-9.74, 1.389, 13.498], [-7.881, 5.49, 13.591], [-11.558, 5.432, 13.656], [-6.108, 1.45, 13.691], [-1.825, 1.186, 13.723], [-4.186, 0.107, 13.875], [-8.055, 4.839, 15.22], [-11.144, 4.803, 15.254], [-4.967, 4.846, 15.307], [-6.527, 2.047, 15.317], [-9.592, 2.01, 15.321], [-0.854, 1.958, 15.413], [-2.225, 4.795, 15.608], [-3.689, 1.993, 15.61], [-8.093, 3.107, 16.323], [-11.033, 3.057, 16.364], [-2.223, 3.037, 16.434], [-5.138, 3.116, 16.426], [-9.586, 0.132, 16.553], [-6.571, 0.152, 16.582], [-0.727, 0.17, 16.67], [-3.68, 0.197, 16.758], [-8.093, 1.254, 17.676], [-10.997, 1.309, 17.794], [-9.549, 3.774, 17.828], [-6.658, 3.762, 17.823], [-0.745, 3.747, 17.877], [-5.187, 1.319, 17.868], [-3.656, 3.788, 17.956], [-2.181, 1.251, 17.873], [-5.216, 4.909, 18.974], [-3.648, 1.964, 19.244], [-8.072, 4.93, 18.944], [-6.694, 1.942, 19.175], [-11.026, 4.924, 18.951], [-9.505, 1.963, 19.148], [-2.149, 4.919, 19.067], [-0.734, 1.955, 19.221], [-3.714, 0.002, 20.439], [-2.166, 3.131, 20.389], [-6.628, 0.105, 20.51], [-5.196, 3.077, 20.247], [-9.547, 0.07, 20.427], [-8.092, 3.171, 20.336], [-0.691, 0.105, 20.542], [-11.0, 3.118, 20.233], [-6.56, 3.807, 21.732], [-5.091, 1.246, 21.599], [-9.613, 3.826, 21.712], [-8.136, 1.259, 21.599], [-0.624, 3.822, 21.749], [-10.945, 1.281, 21.589], [-3.748, 3.783, 21.722], [-2.281, 1.211, 21.594], [-5.142, 4.884, 23.019], [-3.704, 2.11, 23.058], [-8.046, 4.827, 22.954], [-6.582, 2.06, 22.979], [-11.009, 4.995, 23.014], [-9.52, 2.171, 23.058], [-2.232, 4.802, 22.947], [-0.766, 2.059, 22.941], [-7.983, 2.982, 24.429], [-6.619, 0.374, 24.31], [-11.084, 3.031, 24.333], [-9.438, 0.388, 24.224], [-2.221, 2.978, 24.41], [-0.835, 0.392, 24.245], [-5.173, 2.983, 24.487], [-3.659, 0.36, 24.298]]}, "structure_relaxed_in_r2scan": {"lattice_angstrom": [[0.0, 5.545, 0.0], [-11.762, 0.0, 0.0], [2.59, -1.625, 41.297]], "species": ["N", "N", "N", "N", "N", "N", "N", "N", "Ta", "Ta", "Ta", "Ta", "Ta", "Ta", "Ta", "Ta", "N", "N", "N", "N", "N", "N", "N", "N", "Si", "Si", "Si", "Ge", "Ge", "Ge", "Ge", "Si", "Si", "Ge", "Ge", "Si", "Si", "Si", "Si", "Ge", "Ge", "Ge", "Si", "Si", "Si", "Ge", "Ge", "Ge", "Si", "Si", "Si", "Ge", "Ge", "Ge", "Si", "Si", "Si", "Ge", "Ge", "Ge", "Si", "Si", "Si", "Ge", "Ge", "Ge", "Si", "Si", "Si", "Ge", "Ge", "Ge", "Si", "Si", "Si", "Ge", "Ge", "Ge", "Si", "Si", "Si", "Ge", "Ge", "Ge", "Ge", "Ge", "Si", "Ge", "Si", "Si", "Si", "Ge", "Si", "Ge", "Si", "Ge", "Si", "Ge", "Ge", "Si", "Si", "Ge", "Ge", "Si", "Si", "Si", "Ge", "Si", "N", "N", "N", "N", "N", "N", "N", "N", "Ta", "Ta", "Ta", "Ta", "Ta", "Ta", "Ta", "Ta", "N", "N", "N", "N", "N", "N", "N", "N", "Ta", "Ta", "Ta", "Ta", "Ta", "Ta", "Ta", "Ta", "N", "N", "N", "N", "N", "N", "N", "N", "Ta", "Ta", "Ta", "Ta", "Ta", "Ta", "Ta", "Ta", "N", "N", "N", "N", "N", "N", "N", "N", "Ta", "Ta", "Ta", "Ta", "Ta", "Ta", "Ta", "Ta"], "cartesian_positions_angstrom": [[-1.95, 2.762, -15.903], [-3.478, 0.348, -15.839], [-0.425, 0.308, -15.874], [-4.947, 2.744, -15.691], [-10.742, 2.776, -15.702], [-9.352, 0.394, -15.657], [-6.319, 0.326, -15.702], [-7.82, 2.787, -15.731], [-0.477, 3.865, -14.769], [-3.442, 3.87, -14.757], [-6.344, 3.901, -14.593], [-9.336, 3.94, -14.573], [-1.958, 0.786, -14.45], [-7.863, 0.995, -14.327], [-4.754, 0.996, -14.242], [-10.892, 0.99, -14.239], [-1.951, 4.595, -13.453], [-3.255, 2.082, -13.414], [-0.648, 2.088, -13.439], [-6.294, 2.062, -13.28], [-9.38, 2.057, -13.261], [-10.89, 4.792, -13.312], [-4.805, 4.783, -13.327], [-7.812, 4.819, -13.282], [-1.956, 2.997, -12.318], [-6.02, 2.67, -11.628], [-9.653, 2.684, -11.618], [-11.587, 4.049, -11.581], [-4.095, 4.053, -11.584], [-7.828, 4.152, -11.465], [-1.961, 1.504, -10.104], [-0.025, 5.608, -9.786], [-3.896, 5.606, -9.784], [-5.893, 1.336, -9.691], [-9.786, 1.336, -9.689], [-7.838, 5.558, -9.599], [-1.96, 2.729, -7.976], [-5.849, 2.798, -7.807], [-9.831, 2.799, -7.805], [-0.041, 4.169, -7.858], [-3.879, 4.169, -7.857], [-7.839, 4.108, -7.734], [-0.028, -0.006, -5.885], [-7.841, 0.024, -5.85], [-3.893, -0.006, -5.885], [-1.96, 1.416, -5.928], [-9.827, 1.379, -5.871], [-5.855, 1.379, -5.872], [-9.802, 2.772, -3.921], [-5.881, 2.772, -3.921], [-1.96, 2.772, -3.921], [0.0, 4.158, -3.921], [-7.841, 4.158, -3.921], [-3.921, 4.158, -3.921], [-7.841, 0.0, -1.96], [-3.921, 0.0, -1.96], [0.0, 0.0, -1.96], [-9.802, 1.386, -1.96], [-5.881, 1.386, -1.96], [-1.96, 1.386, -1.96], [-5.881, 2.772, 0.0], [-1.96, 2.772, 0.0], [-9.802, 2.772, 0.0], [-7.841, 4.158, 0.0], [-3.921, 4.158, 0.0], [0.0, 4.158, 0.0], [-3.921, 0.0, 1.96], [0.0, 0.0, 1.96], [-7.841, 0.0, 1.96], [-5.881, 1.386, 1.96], [-1.96, 1.386, 1.96], [-9.802, 1.386, 1.96], [-1.96, 2.772, 3.921], [-9.802, 2.772, 3.921], [-5.881, 2.772, 3.921], [-3.921, 4.158, 3.921], [0.0, 4.158, 3.921], [-7.841, 4.158, 3.921], [-0.014, 0.002, 5.872], [-7.836, 0.006, 5.868], [-3.922, -0.008, 5.895], [-1.972, 1.39, 5.887], [-9.808, 1.382, 5.872], [-5.872, 1.387, 5.885], [-7.825, 4.155, 7.813], [-0.024, 4.163, 7.831], [-9.807, 2.794, 7.808], [-3.923, 4.177, 7.886], [-5.864, 2.771, 7.848], [-1.982, 2.771, 7.855], [-7.821, 5.576, 9.734], [-9.806, 1.351, 9.715], [-0.032, 5.571, 9.773], [-5.853, 1.397, 9.823], [-3.92, 5.525, 9.893], [-1.996, 1.413, 9.843], [-9.791, 2.795, 11.593], [-7.85, 4.132, 11.614], [-11.747, 4.099, 11.647], [-5.897, 2.804, 11.78], [-1.975, 2.808, 11.814], [-3.947, 4.218, 11.946], [-9.772, 1.376, 13.464], [-7.909, 5.486, 13.528], [-11.597, 5.439, 13.57], [-6.117, 1.409, 13.65], [-1.799, 1.232, 13.635], [-4.114, 0.176, 13.932], [-8.12, 4.8, 15.146], [-11.238, 4.798, 15.176], [-5.056, 4.849, 15.292], [-6.614, 2.013, 15.267], [-9.674, 1.972, 15.302], [-0.954, 1.938, 15.334], [-2.365, 4.788, 15.451], [-3.808, 1.919, 15.565], [-8.19, 3.089, 16.228], [-11.128, 3.087, 16.31], [-2.325, 3.054, 16.319], [-5.22, 3.119, 16.334], [-9.682, 0.048, 16.512], [-6.67, 0.12, 16.564], [-0.874, 0.126, 16.597], [-3.744, 0.178, 16.744], [-8.191, 1.177, 17.568], [-11.092, 1.23, 17.713], [-9.612, 3.673, 17.778], [-6.743, 3.622, 17.687], [-0.84, 3.611, 17.731], [-5.27, 1.244, 17.844], [-3.749, 3.729, 17.869], [-2.271, 1.219, 17.783], [-5.36, 4.778, 18.89], [-3.682, 1.873, 19.183], [-8.095, 4.798, 18.876], [-6.838, 1.827, 19.1], [-11.151, 4.781, 18.84], [-9.548, 1.842, 19.076], [-2.151, 4.798, 18.958], [-0.856, 1.824, 19.129], [-3.766, 0.027, 20.229], [-2.282, 3.048, 20.376], [-6.692, 0.212, 20.442], [-5.245, 2.912, 20.26], [-9.642, 0.024, 20.232], [-8.143, 3.084, 20.344], [-0.764, 0.199, 20.469], [-11.086, 2.962, 20.174], [-6.562, 4.013, 21.638], [-5.087, 1.135, 21.681], [-9.758, 3.939, 21.62], [-8.292, 1.215, 21.606], [-0.676, 3.948, 21.627], [-10.923, 1.236, 21.618], [-3.901, 4.022, 21.654], [-2.422, 1.174, 21.654], [-5.247, 4.95, 23.128], [-3.821, 2.347, 23.026], [-8.128, 4.886, 22.927], [-6.67, 2.182, 22.856], [-11.114, 5.027, 23.015], [-9.592, 2.369, 23.026], [-2.279, 4.829, 22.93], [-0.804, 2.187, 22.833], [-8.045, 3.127, 24.393], [-6.758, 0.559, 24.209], [-11.159, 3.157, 24.356], [-9.538, 0.527, 24.094], [-2.292, 3.091, 24.357], [-0.942, 0.552, 24.144], [-5.282, 3.154, 24.484], [-3.695, 0.495, 24.144]]}}, {"contact_face": "(100)", "contact_strains_percent": [3.0, -2.9], "area_angstrom2": 87.0, "formula": "Ge52N56Si53Ta52", "electron_barrier_eV": 1.02, "hole_barrier_eV": 0.01, "interface_energy_J_per_m2": 0.88, "rough_electron_barriers_at_the_semiconductors_upper_and_lower_faces_from_the_field_in_its_middle_eV": [1.12, 0.92], "k_mesh": [4, 4, 1], "largest_force_eV_per_angstrom": 0.129, "relaxation_settled": true, "thickest_mixed_layer_angstrom": 0.2, "contact_atoms": 108, "contact_atoms_over_3.6_angstrom_from_the_semiconductors": 73, "structure_from_the_learned_potential": {"lattice_angstrom": [[7.841, 5.545, 0.0], [-7.841, 5.545, 0.0], [0.181, 3.107, 40.026]], "species": ["N", "N", "N", "N", "N", "N", "N", "N", "Ta", "Ta", "Ta", "Ta", "N", "Ta", "Ta", "Ta", "Ta", "Ta", "N", "Ta", "N", "N", "N", "Ta", "Ta", "N", "Ta", "Ta", "Ta", "Ta", "N", "N", "N", "N", "Ta", "Si", "N", "Si", "Si", "Ge", "Si", "Ge", "Ge", "Ge", "Si", "Ge", "Ge", "Si", "Si", "Si", "Ge", "Si", "Ge", "Si", "Si", "Si", "Ge", "Ge", "Ge", "Ge", "Si", "Si", "Si", "Si", "Si", "Ge", "Ge", "Ge", "Ge", "Si", "Si", "Si", "Si", "Ge", "Ge", "Ge", "Ge", "Si", "Si", "Si", "Si", "Ge", "Ge", "Ge", "Ge", "Si", "Si", "Si", "Si", "Ge", "Ge", "Ge", "Ge", "Si", "Si", "Si", "Si", "Ge", "Ge", "Ge", "Ge", "Si", "Si", "Si", "Si", "Ge", "Ge", "Ge", "Ge", "Si", "Si", "Si", "Si", "Ge", "Ge", "Ge", "Ge", "Si", "Ge", "Ge", "Ge", "Ge", "Si", "Si", "Si", "Ge", "Si", "Ge", "Ge", "Si", "Si", "Si", "Ge", "Si", "Ge", "Ge", "Ge", "Si", "Si", "Si", "Ge", "N", "Ta", "Ta", "N", "N", "Ta", "N", "N", "Ta", "Ta", "N", "N", "Ta", "Ta", "N", "Ta", "N", "N", "N", "Ta", "Ta", "Ta", "Ta", "Ta", "Ta", "Ta", "Ta", "Ta", "N", "N", "N", "N", "N", "N", "N", "N", "N", "N", "N", "N", "N", "N", "N", "N", "N", "Ta", "Ta", "Ta", "Ta", "Ta", "Ta", "Ta", "Ta", "Ta", "N", "N", "N", "N", "N", "N", "N", "N", "N", "Ta", "Ta", "Ta", "Ta", "Ta", "Ta", "Ta", "Ta", "Ta"], "cartesian_positions_angstrom": [[-3.811, 4.599, -16.796], [2.215, 7.82, -16.8], [-2.18, 7.248, -16.821], [0.393, 5.343, -16.692], [-0.316, 9.684, -16.788], [-1.233, 2.97, -16.736], [1.264, 1.083, -16.686], [3.19, 3.432, -16.615], [0.984, 3.242, -16.836], [4.439, 7.97, -16.81], [6.843, 6.291, -16.74], [5.319, 3.889, -16.718], [4.71, 5.891, -16.748], [-5.972, 4.511, -16.767], [-4.332, 6.783, -16.727], [-1.744, 5.109, -16.613], [2.575, 5.582, -16.7], [0.018, 7.467, -16.552], [-0.648, 0.655, -14.708], [-0.386, 9.47, -14.624], [0.899, 3.202, -14.712], [-2.523, 9.269, -14.657], [-3.63, 2.621, -14.684], [-3.922, 4.788, -14.6], [2.111, 7.703, -14.535], [-6.068, 4.459, -14.619], [-1.647, 2.72, -14.561], [0.341, 5.26, -14.502], [1.553, 1.236, -14.506], [-2.1, 7.146, -14.504], [-1.796, 4.862, -14.421], [-4.208, 6.96, -14.493], [2.501, 5.622, -14.519], [0.014, 7.378, -14.282], [3.177, 3.652, -14.283], [-0.408, 0.662, -12.929], [-1.577, 1.894, -12.721], [1.816, 2.619, -11.945], [2.025, 8.336, -11.917], [-3.912, 4.284, -11.901], [-2.076, 8.043, -11.891], [0.135, 4.39, -11.838], [3.928, 4.057, -11.793], [-0.146, 9.547, -11.719], [-1.867, 3.021, -11.448], [-5.874, 6.892, -9.889], [1.991, 7.003, -9.877], [-3.91, 5.52, -9.864], [3.904, 5.544, -9.891], [-0.043, 11.069, -9.817], [-1.939, 6.88, -9.804], [0.076, 5.583, -9.799], [5.864, 6.952, -9.682], [1.957, 2.749, -7.908], [-1.968, 8.314, -7.879], [1.987, 8.325, -7.87], [3.911, 4.162, -7.9], [-3.915, 4.182, -7.852], [0.02, 4.162, -7.855], [0.005, 9.688, -7.847], [-1.962, 2.785, -7.762], [-3.921, 5.555, -5.885], [0.007, -0.005, -5.887], [0.008, 5.546, -5.889], [3.913, 5.527, -5.904], [1.968, 6.938, -5.897], [-1.956, 6.94, -5.896], [5.88, 6.912, -5.845], [-5.879, 6.942, -5.904], [-1.96, 8.317, -3.921], [1.96, 2.772, -3.921], [1.96, 8.317, -3.921], [-1.96, 2.772, -3.921], [-3.921, 4.158, -3.921], [0.0, 9.703, -3.921], [0.0, 4.158, -3.921], [3.921, 4.158, -3.921], [0.0, 0.0, -1.96], [3.921, 5.545, -1.96], [-3.921, 5.545, -1.96], [0.0, 5.545, -1.96], [-1.96, 6.931, -1.96], [-5.881, 6.931, -1.96], [1.96, 6.931, -1.96], [5.881, 6.931, -1.96], [1.96, 2.772, 0.0], [-1.96, 2.772, 0.0], [-1.96, 8.317, 0.0], [1.96, 8.317, 0.0], [0.0, 9.703, 0.0], [3.921, 4.158, 0.0], [-3.921, 4.158, 0.0], [0.0, 4.158, 0.0], [3.921, 5.545, 1.96], [0.0, 5.545, 1.96], [-7.841, 5.545, 1.96], [-3.921, 5.545, 1.96], [-5.881, 6.931, 1.96], [5.881, 6.931, 1.96], [-1.96, 6.931, 1.96], [1.96, 6.931, 1.96], [-1.96, 2.772, 3.921], [1.96, 8.317, 3.921], [1.96, 2.772, 3.921], [-1.96, 8.317, 3.921], [3.921, 4.158, 3.921], [0.0, 4.158, 3.921], [0.0, 9.703, 3.921], [-3.921, 4.158, 3.921], [-0.007, 5.536, 5.894], [-3.926, 5.542, 5.897], [3.928, 5.535, 5.895], [-0.01, 0.004, 5.869], [5.875, 6.943, 5.895], [1.963, 6.919, 5.866], [-5.882, 6.938, 5.893], [-1.964, 6.932, 5.9], [1.954, 8.314, 7.811], [-0.023, 9.682, 7.803], [-0.005, 4.164, 7.872], [3.937, 4.164, 7.876], [-3.928, 4.171, 7.879], [1.973, 2.786, 7.859], [-1.977, 2.781, 7.87], [-1.973, 8.27, 7.906], [1.959, 6.884, 9.717], [-0.01, 0.081, 9.666], [-5.867, 6.934, 9.81], [5.847, 6.945, 9.836], [3.914, 5.513, 9.875], [-0.008, 5.478, 9.891], [-3.942, 5.506, 9.898], [-1.949, 6.903, 9.921], [1.849, 8.36, 11.605], [-0.002, 9.903, 11.624], [0.006, 4.053, 11.856], [3.862, 4.152, 11.848], [1.954, 2.624, 11.857], [-1.909, 8.423, 11.816], [-1.966, 2.609, 11.931], [-3.783, 4.237, 11.969], [1.607, 7.24, 12.915], [0.646, 5.863, 13.867], [2.627, 8.515, 14.288], [-3.732, 7.865, 14.402], [5.948, 4.974, 14.279], [-2.236, 1.603, 14.422], [-1.278, 6.182, 14.463], [-5.56, 5.358, 14.418], [2.028, 2.04, 14.484], [0.191, 10.697, 14.106], [-0.085, 1.617, 14.578], [1.704, 4.176, 14.552], [-3.44, 5.632, 14.512], [-1.673, 8.328, 14.514], [3.563, 6.642, 14.605], [3.85, 4.57, 14.549], [-3.064, 3.556, 14.629], [0.465, 8.804, 14.703], [1.048, 6.371, 15.837], [-3.812, 7.794, 16.636], [-0.942, 6.096, 16.614], [5.884, 4.899, 16.573], [1.436, 4.386, 16.638], [-5.45, 5.508, 16.63], [-0.354, 1.755, 16.639], [3.044, 6.648, 16.694], [0.605, 8.39, 16.732], [-2.721, 3.496, 16.661], [-0.662, 3.935, 16.707], [-3.168, 5.655, 16.615], [2.774, 8.859, 16.573], [0.213, 10.671, 16.847], [1.804, 2.154, 16.694], [-1.623, 8.242, 16.703], [3.676, 4.468, 16.748], [5.276, 6.931, 16.766], [-0.093, 1.726, 18.831], [1.394, 4.141, 18.927], [3.328, 6.566, 18.946], [-5.57, 5.291, 18.845], [-3.578, 7.92, 18.878], [5.735, 4.844, 18.764], [-3.02, 3.628, 18.834], [-1.213, 6.037, 18.893], [0.619, 8.52, 18.996], [-3.448, 5.789, 18.752], [-1.453, 8.258, 18.851], [0.101, 10.665, 19.016], [-0.789, 3.817, 18.947], [1.039, 6.341, 18.792], [2.707, 8.647, 18.807], [2.076, 1.991, 18.857], [3.575, 4.426, 18.918], [5.527, 7.027, 18.933], [1.767, 2.068, 21.035], [3.815, 4.587, 21.101], [5.254, 6.957, 21.095], [-3.332, 5.764, 20.963], [-1.539, 8.14, 21.126], [0.29, 10.552, 21.281], [-0.5, 3.781, 21.14], [0.921, 6.251, 20.943], [2.883, 8.908, 21.002], [-1.201, 5.877, 21.13], [0.756, 8.397, 21.177], [-5.454, 5.53, 21.006], [1.645, 4.204, 21.137], [3.098, 6.686, 21.166], [-2.759, 3.579, 21.047], [-3.856, 7.921, 21.081], [5.958, 4.855, 20.979], [-0.355, 1.608, 21.023]]}, "structure_relaxed_in_r2scan": {"lattice_angstrom": [[7.841, 5.545, 0.0], [-7.841, 5.545, 0.0], [0.202, 3.237, 39.978]], "species": ["N", "N", "N", "N", "N", "N", "N", "N", "Ta", "Ta", "Ta", "Ta", "N", "Ta", "Ta", "Ta", "Ta", "Ta", "N", "Ta", "N", "N", "N", "Ta", "Ta", "N", "Ta", "Ta", "Ta", "Ta", "N", "N", "N", "N", "Ta", "Si", "N", "Si", "Si", "Ge", "Si", "Ge", "Ge", "Ge", "Si", "Ge", "Ge", "Si", "Si", "Si", "Ge", "Si", "Ge", "Si", "Si", "Si", "Ge", "Ge", "Ge", "Ge", "Si", "Si", "Si", "Si", "Si", "Ge", "Ge", "Ge", "Ge", "Si", "Si", "Si", "Si", "Ge", "Ge", "Ge", "Ge", "Si", "Si", "Si", "Si", "Ge", "Ge", "Ge", "Ge", "Si", "Si", "Si", "Si", "Ge", "Ge", "Ge", "Ge", "Si", "Si", "Si", "Si", "Ge", "Ge", "Ge", "Ge", "Si", "Si", "Si", "Si", "Ge", "Ge", "Ge", "Ge", "Si", "Si", "Si", "Si", "Ge", "Ge", "Ge", "Ge", "Si", "Ge", "Ge", "Ge", "Ge", "Si", "Si", "Si", "Ge", "Si", "Ge", "Ge", "Si", "Si", "Si", "Ge", "Si", "Ge", "Ge", "Ge", "Si", "Si", "Si", "Ge", "N", "Ta", "Ta", "N", "N", "Ta", "N", "N", "Ta", "Ta", "N", "N", "Ta", "Ta", "N", "Ta", "N", "N", "N", "Ta", "Ta", "Ta", "Ta", "Ta", "Ta", "Ta", "Ta", "Ta", "N", "N", "N", "N", "N", "N", "N", "N", "N", "N", "N", "N", "N", "N", "N", "N", "N", "Ta", "Ta", "Ta", "Ta", "Ta", "Ta", "Ta", "Ta", "Ta", "N", "N", "N", "N", "N", "N", "N", "N", "N", "Ta", "Ta", "Ta", "Ta", "Ta", "Ta", "Ta", "Ta", "Ta"], "cartesian_positions_angstrom": [[-3.782, 4.491, -16.782], [2.158, 7.764, -16.761], [-2.214, 7.18, -16.808], [0.421, 5.229, -16.622], [-0.363, 9.566, -16.744], [-1.331, 2.811, -16.604], [1.239, 0.981, -16.652], [3.11, 3.361, -16.547], [0.905, 3.089, -16.846], [4.368, 7.854, -16.837], [6.843, 6.16, -16.712], [5.248, 3.835, -16.754], [4.701, 5.824, -16.654], [-5.966, 4.464, -16.721], [-4.356, 6.682, -16.681], [-1.719, 5.028, -16.598], [2.537, 5.523, -16.721], [-0.011, 7.365, -16.472], [-0.68, 0.541, -14.685], [-0.372, 9.358, -14.616], [0.82, 3.118, -14.69], [-2.501, 9.166, -14.65], [-3.687, 2.569, -14.694], [-3.994, 4.771, -14.572], [2.074, 7.588, -14.508], [-6.115, 4.402, -14.571], [-1.753, 2.685, -14.477], [0.28, 5.196, -14.42], [1.479, 1.244, -14.373], [-2.103, 7.036, -14.447], [-1.823, 4.762, -14.38], [-4.276, 6.949, -14.512], [2.455, 5.527, -14.482], [0.012, 7.279, -14.171], [3.31, 3.666, -14.222], [-0.476, 0.56, -12.912], [-1.663, 1.777, -12.699], [1.855, 2.632, -11.95], [2.011, 8.316, -11.884], [-3.942, 4.258, -11.851], [-2.102, 8.027, -11.86], [0.084, 4.291, -11.786], [3.96, 4.112, -11.779], [-0.165, 9.54, -11.666], [-1.918, 2.96, -11.44], [-5.856, 6.908, -9.876], [1.963, 6.984, -9.86], [-3.914, 5.515, -9.827], [3.895, 5.549, -9.843], [-0.029, 11.095, -9.775], [-1.95, 6.87, -9.778], [0.056, 5.564, -9.789], [5.853, 6.949, -9.643], [1.95, 2.75, -7.886], [-1.968, 8.31, -7.861], [1.977, 8.312, -7.856], [3.906, 4.15, -7.876], [-3.93, 4.167, -7.834], [0.012, 4.156, -7.842], [0.002, 9.682, -7.829], [-1.967, 2.791, -7.734], [-3.922, 5.552, -5.879], [0.007, -0.001, -5.88], [0.004, 5.545, -5.882], [3.91, 5.53, -5.894], [1.96, 6.931, -5.887], [-1.96, 6.934, -5.886], [5.876, 6.909, -5.837], [-5.879, 6.935, -5.895], [-1.96, 8.317, -3.921], [1.96, 2.772, -3.921], [1.96, 8.317, -3.921], [-1.96, 2.772, -3.921], [-3.921, 4.158, -3.921], [0.0, 9.703, -3.921], [0.0, 4.158, -3.921], [3.921, 4.158, -3.921], [0.0, 0.0, -1.96], [3.921, 5.545, -1.96], [-3.921, 5.545, -1.96], [0.0, 5.545, -1.96], [-1.96, 6.931, -1.96], [-5.881, 6.931, -1.96], [1.96, 6.931, -1.96], [5.881, 6.931, -1.96], [1.96, 2.772, 0.0], [-1.96, 2.772, 0.0], [-1.96, 8.317, 0.0], [1.96, 8.317, 0.0], [0.0, 9.703, 0.0], [3.921, 4.158, 0.0], [-3.921, 4.158, 0.0], [0.0, 4.158, 0.0], [3.921, 5.545, 1.96], [0.0, 5.545, 1.96], [-7.841, 5.545, 1.96], [-3.921, 5.545, 1.96], [-5.881, 6.931, 1.96], [5.881, 6.931, 1.96], [-1.96, 6.931, 1.96], [1.96, 6.931, 1.96], [-1.96, 2.772, 3.921], [1.96, 8.317, 3.921], [1.96, 2.772, 3.921], [-1.96, 8.317, 3.921], [3.921, 4.158, 3.921], [0.0, 4.158, 3.921], [0.0, 9.703, 3.921], [-3.921, 4.158, 3.921], [-0.002, 5.541, 5.883], [-3.924, 5.55, 5.881], [3.932, 5.542, 5.884], [-0.01, 0.008, 5.862], [5.877, 6.942, 5.889], [1.963, 6.916, 5.86], [-5.882, 6.934, 5.888], [-1.962, 6.928, 5.888], [1.952, 8.332, 7.788], [-0.022, 9.695, 7.799], [0.006, 4.155, 7.845], [3.938, 4.162, 7.852], [-3.926, 4.164, 7.844], [1.98, 2.786, 7.851], [-1.97, 2.788, 7.855], [-1.969, 8.286, 7.874], [1.97, 6.89, 9.689], [-0.006, 0.11, 9.652], [-5.857, 6.948, 9.81], [5.854, 6.978, 9.834], [3.936, 5.54, 9.823], [-0.003, 5.495, 9.842], [-3.959, 5.5, 9.844], [-1.96, 6.883, 9.859], [1.867, 8.347, 11.584], [-0.008, 9.845, 11.548], [0.015, 4.11, 11.823], [3.88, 4.194, 11.797], [1.973, 2.69, 11.83], [-1.941, 8.395, 11.728], [-1.951, 2.666, 11.911], [-3.805, 4.249, 11.94], [1.584, 7.261, 12.917], [0.601, 5.854, 13.806], [2.621, 8.44, 14.34], [-3.735, 7.899, 14.473], [5.994, 5.024, 14.166], [-2.185, 1.625, 14.408], [-1.257, 6.235, 14.431], [-5.527, 5.458, 14.378], [1.986, 2.118, 14.473], [0.188, 10.742, 13.994], [-0.042, 1.682, 14.495], [1.705, 4.231, 14.533], [-3.462, 5.675, 14.449], [-1.665, 8.405, 14.392], [3.587, 6.681, 14.545], [3.906, 4.64, 14.516], [-3.088, 3.58, 14.597], [0.478, 8.911, 14.648], [1.138, 6.51, 15.753], [-3.812, 7.798, 16.684], [-0.893, 6.157, 16.552], [5.871, 4.964, 16.478], [1.412, 4.461, 16.592], [-5.427, 5.602, 16.588], [-0.35, 1.787, 16.559], [3.087, 6.678, 16.685], [0.612, 8.466, 16.669], [-2.688, 3.535, 16.588], [-0.666, 3.988, 16.711], [-3.118, 5.692, 16.524], [2.776, 8.903, 16.497], [0.196, 10.741, 16.832], [1.812, 2.252, 16.721], [-1.625, 8.304, 16.638], [3.66, 4.492, 16.729], [5.267, 6.984, 16.79], [-0.131, 1.798, 18.792], [1.401, 4.23, 18.881], [3.297, 6.649, 18.951], [-5.532, 5.378, 18.829], [-3.598, 7.989, 18.911], [5.778, 4.913, 18.731], [-3.041, 3.7, 18.798], [-1.207, 6.051, 18.87], [0.593, 8.614, 18.946], [-3.422, 5.839, 18.631], [-1.464, 8.228, 18.814], [0.127, 10.757, 19.016], [-0.779, 3.871, 18.991], [1.008, 6.412, 18.687], [2.672, 8.674, 18.673], [2.061, 2.092, 18.887], [3.58, 4.52, 18.881], [5.517, 7.145, 18.907], [1.768, 2.162, 21.087], [3.811, 4.554, 21.073], [5.28, 6.974, 21.028], [-3.366, 5.786, 20.881], [-1.578, 8.194, 21.096], [0.288, 10.549, 21.292], [-0.558, 3.79, 21.139], [0.921, 6.348, 20.846], [2.804, 8.884, 20.922], [-1.235, 5.954, 21.125], [0.671, 8.415, 21.18], [-5.504, 5.561, 21.018], [1.591, 4.348, 21.078], [3.102, 6.694, 21.219], [-2.834, 3.627, 21.04], [-3.863, 7.9, 21.075], [6.003, 4.846, 20.929], [-0.302, 1.572, 21.021]]}}], "notes_on_the_results": {"notes": ["the relaxation of cell 1 stopped before it had settled, so those values aren't a fully relaxed interface's", "at this strain the contact's ideal crystal is unstable, and distorts in the cell as it does in the bulk; the interface energy is rough, since a thin film needn't distort just as that bulk does, and each 0.03 eV an atom between them is worth about 0.3 J/m², or 36% of the interface energy", "at hole barriers under 0.13 eV the Fermi level is inside r²SCAN's own valence band, whose holes may hold the barrier up", "the search could add or remove atoms at the chemical potentials given, as if from a reservoir, and the interface energy includes what that gained; had the two crystals been their only source, with pure elements left over, the same cells would give 1.63 J/m², or less if those elements reacted in turn"]}, "run_times": ["structure search with the learned potential PET-MAD, 6 runs (111 to 223 atoms): 568 to 1,068 s each on 16 vCPUs (AMD EPYC, Intel Xeon).", "r²SCAN relaxation in our DFT code, 3 runs (172 to 213 atoms): 580 to 1,066 s each on 16 vCPUs (AMD EPYC).", "r²SCAN single point in our DFT code (213 atoms): 243 s on 60 vCPUs (AMD EPYC).", "r²SCAN single point in our DFT code (172 atoms): 138 s on 16 vCPUs (AMD EPYC).", "r²SCAN single point in our DFT code (213 atoms): 164 s on 60 vCPUs (AMD EPYC).", "r²SCAN single points of the bulk references in our DFT code (2 atoms): 4 s on 16 vCPUs (AMD EPYC).", "relaxation of the strained bulk contact with the learned potential PET-MAD, 3 runs (2 atoms): 15 to 16 s each on 4 vCPUs (AMD EPYC).", "relaxations of a shaken bulk supercell with the learned potential PET-MAD, 3 runs (64 to 80 atoms): 30 to 62 s each on 16 vCPUs (AMD EPYC, Intel Xeon).", "r²SCAN relaxation of a bulk supercell of the contact in our DFT code, 3 runs (64 to 80 atoms): 247 to 372 s each on 16 vCPUs (AMD EPYC, Intel Xeon).", "r²SCAN single point of a bulk supercell of the contact in our DFT code, 6 runs (64 to 80 atoms): 73 to 535 s each on 16 vCPUs (AMD EPYC, Intel Xeon)."]}